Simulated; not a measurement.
{"step": "C–H + H on an anion → bare C + H₂, in a cell of charge +1", "site": "a dangling bond on C, backed by three Si", "place": "0.8 Å into the 4H-SiC from interface 2, the C face, (000-1), of 4H-SiC under SiO₂", "stack": "SiO₂ on the polar faces of 4H-SiC", "series": ["H that takes the H off one passivated site (at H184, a dangling bond on C, backed by three Si) in a stack of SiO₂ on the polar faces of 4H-SiC, by that H", "the step X–H + H on an anion → bare X + H₂, in a cell of charge +1 (X is the site's own atom), at the dangling bonds in a stack of SiO₂ on the polar faces of 4H-SiC"], "model": "The clean cell has 282 atoms and is 11.1 × 11.1 Å in the plane. It repeats 15 Å of 4H-SiC and 11 Å of amorphous SiO₂, with no vacuum. In the plane the 4H-SiC has r²SCAN's lattice constant (a = 3.078 Å). The film is one small, fully bonded network of about 2.2 g/cm³, which stands in for the glass. Interface 1 has 11 Si–O bonds to the film, with one C adatom on three Si. Interface 2 has eight C–Si and three C–O bonds to the film. The cell is one of 48 networks that were annealed by switching bonds under a model of springs, with eight H atoms on chosen sorts of site. The learned potential PET-MAD relaxed the lowest, and r²SCAN chose among eight for a low energy, a clean gap, a small field in the channel and a usual density. The cell was aged until 47 anneals and pushes with PET-MAD proposed nothing that r²SCAN put 0.01 eV lower. r²SCAN then relaxed its atoms and its period. A real interface has many local structures, and this is only one.", "method": "Plane-wave PAW DFT in our DFT code, with waves that fade out about a cutoff of 510 eV and end at 561, the one k-point (¼, ¼, ¼) and 0.01 eV of Gaussian smearing. A model of springs sketched routes for this step, with its possible partners and the sides from which they meet. PET-MAD and another learned potential followed those, and proposed 5 routes. The meta-GGA r²SCAN took a single point at each one's top, and relaxed the ends of each, with all atoms free in a fixed lattice. It ran a climbing-image nudged elastic band of five inner images on 2 of them, and the one with about the lowest top is given, with a preference for the named bonds and for low ends. That path dipped under an end, so it was run again from the dip. The screened hybrid HSE06 then relaxed that route's ends and band again. The values in the double range-separated hybrid HISS are single points on HSE06's structures. A charge's periodic images are removed by this study's own solution of Komsa and Pasquarello's model for layered dielectrics. A band edge is the bulk's in the same functional, lined up by the potential in its layer. Every functional's start, top and end were solved with a search for lower electronic states. This is one step at one site of one model, and another mechanism can be lower. The energies have no vibrations, tunnelling or temperature.", "known_errors": "Against 10 measured activation energies of H₂'s reaction with dangling bonds and of the H's loss, with zero-point terms, HSE06 was 0.35 eV off on average (16% of their size). That missed our marks, but beat predicting no change between like cases. The others' mean misses were: HISS 0.36 eV (17%), r²SCAN 0.39 eV (18%). At the Si and Ge of a channel, its barriers counted from H₂ in the gas were on average 0.33 eV too low (21%), and its energies to free an H atom 0.48 eV too high (18%). Some of the measured barriers count from H₂ dissolved in the oxide, which could move that first error by 0.1 eV (6%) either way. Those are all in Si, SiGe, SiC or SiO₂, and no other material's, passivant's or step's energy was checked. This stack's HSE06 barrier for holes from 4H-SiC into amorphous SiO₂, at its (0001) face, is 0.64 eV (23%) under the median of 4 laboratories' measurements, which span 1.1 eV. This stack's HSE06 barrier for electrons from the valence edge of 4H-SiC into amorphous SiO₂, at its (0001) face, is 0.72 eV (12%) under one laboratory's measurement. In 162 cases drawn at random, a wider search from another seed found a top over 0.1 eV lower in r²SCAN for 11, by up to 1.05 eV (65% of its barrier). In 124 cases, VASP's r²SCAN barrier on the same structures differed by 0.01 eV on average (0.9%). A site alone was relaxed once from the clean stack's structure, with no search for lower forms. ", "notes": ["In r²SCAN the top has a hole in the stack's own bands, or on atoms further from the site. Its energy then may depend on this thin cell, so no barrier or reaction energy uses it.", "In r²SCAN the end has a hole in the stack's own bands, or on atoms further from the site. Its energy then may depend on this thin cell, so no barrier or reaction energy uses it."], "conventions": "The reaction energy is the end's less the start's. Each is this route's own local minimum, with the reactants or the products side by side, and their lowest form can lie well under it. Atoms keep their numbers in the clean stack, but for added ones and the site's own H, which follow those, and z runs across the layers. Each near atom is given in one periodic image, so a bond may cross the cell's edge. An IAO charge is an atom's charge in our DFT code's intrinsic atomic orbitals. This thin cell's gap is wider than the bulk's, so it can hold a carrier on atoms that it would leave in a thick layer.", "bonds_in_HSE06": {"broken": ["C9–H283", "O258–H284"], "formed": ["H283–H284"]}, "barrier_eV": {"HSE06": 3.89, "HISS": 4.13}, "reverse_barrier_eV": {"HSE06": 0.43, "HISS": 0.41}, "reaction_energy_eV": {"HSE06": 3.46, "HISS": 3.72}, "eV over the neutral dangling bond alone, H₂ in the gas and a hole at the valence edge of 4H-SiC": {"start": {"HSE06": -3.35, "HISS": -3.69, "r²SCAN": -2.75}, "top": {"HSE06": 0.55, "HISS": 0.44}, "end": {"HSE06": 0.11, "HISS": 0.04}}, "agreement_of_the_functionals": {"spread_of_the_barrier": "0.24 eV, or 6% of HSE06's barrier", "all_give_the_reaction_energy_one_sign": true}, "paths": {"HSE06": {"distance_along_it_angstrom": [0.0, 1.52, 2.47, 4.14, 5.87, 6.58, 7.69], "uncorrected_energy_eV": [0.0, 0.81, 2.1, 3.98, 3.68, 3.59, 3.57], "lengths_angstrom": {"C9–H283": [1.09, 1.1, 1.23, 2.74, 3.97, 4.52, 4.5], "O249–H284": [4.26, 3.43, 2.78, 2.66, 2.91, 2.99, 3.21], "O258–H284": [1.03, 0.99, 1.94, 2.19, 2.74, 3.12, 3.68], "H283–H284": [2.7, 1.64, 1.0, 0.74, 0.74, 0.74, 0.74]}}, "r²SCAN": {"note": "These energies are of the electronic state that the band followed. With the atoms unmoved, the search for lower states lowered the end by 0.11 eV. Only the start, top and end were searched.", "distance_along_it_angstrom": [0.0, 1.73, 3.14, 4.43, 6.03, 8.25, 9.47], "uncorrected_energy_eV": [0.0, 0.19, 0.1, 0.89, 3.6, 3.24, 3.2], "lengths_angstrom": {"C9–H283": [1.09, 1.09, 1.09, 1.11, 2.59, 4.2, 4.45], "O249–H284": [4.23, 3.7, 4.12, 3.27, 2.67, 3.0, 3.28], "O258–H284": [1.03, 0.96, 1.01, 1.03, 2.18, 2.91, 3.61], "H283–H284": [2.68, 2.58, 2.62, 1.52, 0.74, 0.74, 0.74]}}}, "hydrogen's_vibrations_in_r²SCAN": {"moving_atoms_with_all_others_held": ["H283", "H284"], "harmonic_modes_per_cm": {"start": [918, 986, 1011, 1337, 2385, 2946], "top": ["251i", 318, 435, 535, 703, 4324], "end": [192, 215, 225, 297, 320, 4410]}, "zero_point_energy_to_add_eV": {"barrier": {"H": -0.203, "D": -0.143}, "reverse_barrier": {"H": 0.041, "D": 0.029}, "reaction_energy": {"H": -0.243, "D": -0.172}}}, "rates": {"about": "Estimates as (kT/h) exp(−barrier/kT), with any zero-point term above, and with no entropy or tunnelling. They are for atoms that already lie as at that end, so the supply of a reactant isn't in them. A barrier under 0.15 eV has none, nor has a path with no top between its ends, or an end that is held or that lies over a dip. The isotope ratio is from the harmonic partition functions of the modes above. An error of 0.1 eV is a factor of 18 at 125 °C, and of 6 at 400 °C.", "forward at 125 °C": {"log10_per_second": {"HSE06": -33.8, "HISS": -36.8}, "spread_in_decades": 3.0, "rate_over_that_with_D_for_every_moving_H": 3.7}, "forward at 400 °C": {"log10_per_second": {"HSE06": -14.5, "HISS": -16.3}, "spread_in_decades": 1.8, "rate_over_that_with_D_for_every_moving_H": 1.9}, "reverse at 125 °C": {"log10_per_second": {"HSE06": 7.0, "HISS": 7.2}, "spread_in_decades": 0.2, "rate_over_that_with_D_for_every_moving_H": 1.2}, "reverse at 400 °C": {"log10_per_second": {"HSE06": 9.6, "HISS": 9.8}, "spread_in_decades": 0.2, "rate_over_that_with_D_for_every_moving_H": 1.4}}, "electrons_in_HSE06": {"gap of 4H-SiC, eV": 3.13, "start": {"iao_charges": {"H283": 0.2, "H284": 0.39, "C9": -1.0, "O249": -0.91}}, "top": {"iao_charges": {"H283": 0.03, "H284": -0.01, "C9": -0.57, "O249": -0.9}, "localised orbitals over the valence edge of 4H-SiC": [{"eV": 0.33, "spin": "both", "filling": 0.0, "largest_shares": {"C9": 0.52}}]}, "end": {"iao_charges": {"H283": -0.01, "H284": 0.01, "C9": -0.56, "O249": -0.9}, "localised orbitals over the valence edge of 4H-SiC": [{"eV": 0.3, "spin": "both", "filling": 0.0, "largest_shares": {"C9": 0.54}}]}}, "ends_in_HSE06": {"start": [{"atom": "H283", "bonds_angstrom": {"C9": 1.094}}, {"atom": "H284", "bonds_angstrom": {"O258": 1.027}}, {"atom": "C9", "bonds_angstrom": {"H283": 1.094, "Si22": 1.858, "Si25": 1.861, "Si23": 1.871}, "bond_angles_degrees": [106.5, 108.2, 109.3, 109.6, 110.4, 112.8]}, {"atom": "O249", "bonds_angstrom": {"Si196": 1.623, "Si195": 1.645}, "bond_angles_degrees": [122.1]}], "end": [{"atom": "H283", "bonds_angstrom": {"H284": 0.744}}, {"atom": "H284", "bonds_angstrom": {"H283": 0.744}}, {"atom": "C9", "bonds_angstrom": {"Si23": 1.857, "Si22": 1.867, "Si25": 1.87}, "bond_angles_degrees": [115.0, 118.8, 120.9]}, {"atom": "O249", "bonds_angstrom": {"Si196": 1.622, "Si195": 1.646}, "bond_angles_degrees": [122.4]}]}, "near_atoms_in_HSE06_angstrom": {"start": {"H284": [0.17, -1.7, 0.3], "H283": [-0.21, 0.8, 1.27], "O258": [0.96, -1.53, 0.93], "O255": [-2.31, -0.03, -0.19], "O263": [-1.03, -2.09, -0.45], "Si201": [2.45, -0.52, 0.62], "O242": [2.42, 0.77, -0.33], "O249": [-1.36, 2.26, -0.1], "C9": [-0.22, 0.79, 2.36], "Si213": [-2.35, -1.51, 0.37], "Si22": [-0.67, -0.91, 2.97], "C6": [0.69, -2.06, 2.35], "Si195": [-2.77, 1.45, 0.19], "Si210": [-0.38, -3.29, -1.39], "Si25": [1.48, 1.23, 2.97], "O240": [0.91, -2.75, -2.23], "Si23": [-1.52, 2.03, 2.88], "Si196": [-1.13, 3.78, 0.41], "C7": [-3.19, 1.53, 2.08], "O233": [0.18, -4.16, -0.17], "O275": [-3.91, 1.76, -0.92], "O262": [0.23, 4.52, -0.13], "C10": [-1.1, 3.76, 2.28], "O276": [0.75, 1.53, -4.29], "C37": [-0.66, -0.95, 4.83], "O228": [-2.51, 4.45, -0.14], "C40": [1.48, 1.26, 4.83], "C38": [-1.53, 2.01, 4.77]}, "top, those over 0.1 Å from the start": {"H284": [0.0, 0.0, 0.0], "H283": [0.11, 0.74, -0.05], "O258": [1.09, -1.66, 0.93], "O255": [-2.44, -0.02, -0.19], "O263": [-1.21, -2.12, -0.55], "O242": [2.5, 0.72, -0.31], "C9": [-0.25, 0.8, 2.66]}, "end, those over 0.1 Å from the start": {"H284": [0.24, 0.42, -2.14], "H283": [-0.28, 0.05, -1.74], "O263": [-1.23, -2.17, -0.58], "Si201": [2.31, -0.58, 0.64], "C9": [-0.26, 0.81, 2.69]}}, "other_routes_in_r²SCAN": ["Its top lies 0.00 eV over the given one's."], "run_times": ["r²SCAN relaxation in our DFT code (282 atoms): 48 s on 16 vCPUs (AMD EPYC).", "r²SCAN single point with a search for lower states in our DFT code, 5 runs (281 to 283 atoms): 100 to 723 s each on 16 vCPUs (AMD EPYC, Intel Xeon).", "sketches of the reaction's routes from a model of springs: 3 s on 2 vCPUs (Intel Xeon).", "searches for saddles and their ends with a learned potential, and not DFT (283 atoms): 18 s on one shared H100.", "r²SCAN single point in our DFT code, 5 runs (283 atoms): 31 to 50 s each on 16 vCPUs (AMD EPYC).", "r²SCAN relaxation of a reaction's end in our DFT code, 13 runs (281 to 283 atoms): 54 to 184 s each on 16 vCPUs (AMD EPYC, Intel Xeon).", "search of the reaction's routes with the learned potential PET-MAD (283 atoms): 871 s on 16 vCPUs (AMD EPYC).", "r²SCAN elastic band in our DFT code, 3 runs (283 atoms): 938 to 1,285 s each on 16 vCPUs (AMD EPYC, Intel Xeon).", "HSE06 single point with a search for lower states in our DFT code, 7 runs (281 to 283 atoms): 28 to 37 s each on one H200.", "HSE06 relaxation in our DFT code (282 atoms): 221 s on 16 vCPUs (AMD EPYC).", "HSE06 relaxation of a reaction's end in our DFT code, 3 runs (281 to 283 atoms): 12 to 26 s each on one H200.", "HSE06 elastic band in our DFT code (283 atoms): 118 s on one H200.", "HISS single point with a search for lower states in our DFT code, 5 runs (281 to 283 atoms): 43 to 66 s each on one H200.", "r²SCAN displacements of hydrogen in our DFT code, 3 runs (283 atoms): 196 to 372 s each on 16 vCPUs (AMD EPYC, Intel Xeon)."]}